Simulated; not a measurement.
{"formula": "Pr2Rh3Ge", "space_group": "R-3m", "property": "optical response and colour of a metal", "method": {"name": "r²SCAN", "program": "our DFT code", "known_error": "In our tests on 21 metals, its reflectance near 633 nm missed the measured one by 4 percentage points in the median, but by 19 to 28 in copper, TiN and AuAl₂, and in an earlier test by 38 in VN."}, "notes": ["The spectrum is that of independent particles, without local fields or spin–orbit coupling. The free electrons' damping isn't calculated, but taken as 0.1 eV. The transitions between bands are smeared by 0.1 eV, and their lifetimes, which would smooth peaks and dips, are left out.", "A reflectance is a flat surface's at normal incidence, and the colour is that of its mirror reflection in daylight. They and ε are means over polarisations. The film is free-standing and has that mean ε, and the sunlight is AM1.5G. The sphere is far smaller than the wavelength, and a value for a range is a mean over photon energy.", "The 4f electrons of Pr are held in the core, so every transition from or to them is missing.", "The lowest plasmon is taken as the first energy at which ε₁ rises through zero with an ε₂ under 2, or under 5 if that zero is sharp. The strongest peak of energy loss can lie far higher. Over 8 eV ε₁ often grazes zero, so the plasmon can be many eV wide, and another zero could have counted. Its energy hasn't been tested against measurement.", "The remaining notes are on the crystal's structure and ground state.", "Pr is calculated as trivalent, with its 4f electrons held in the core, so their moment and levels are left out. Its PAW file is pslibrary's, regenerated with an added f projector that was set by agreement with VASP."], "values": {"unscreened_plasma_energy_of_free_electrons_eV": 4.5, "least_unscreened_plasma_energy_over_polarisations_eV": 3.93, "polarisation_of_plasmon_and_onset": "along c", "lowest_plasmon_eV": 12.67, "interband_onset_eV": null, "reflectance_percent": {"450 nm": 54, "550 nm": 56, "633 nm": 59, "650 nm": 59}, "permittivity_at_633_nm": {"ε1": -2.1, "ε2": 25}, "interband_ε2": {"0.5 eV": 34, "0.75 eV": 47, "1 eV": 34, "1.25 eV": 35, "1.5 eV": 32, "2 eV": 24, "3 eV": 16, "5 eV": 8.9}, "plasmonic_quality_−ε1/ε2_at_633_nm": 0.08, "colour_CIELAB": {"L*": 80, "a*": 2, "b*": 3, "C*": 3}, "sunlight_absorbed_by_an_opaque_piece_percent": 40, "daylight_through_a_10_nm_film_percent": 21, "width_of_hyperbolic_range_eV": 0.0, "absorption_of_a_small_sphere_in_water_um2_per_um3": {"400 to 700 nm": 14, "700 to 1350 nm": 4.1}, "mean_interband_ε2_from_800_to_2500_nm": 37}, "structure": {"cell": {"a": 5.687, "c": 12.066}, "sites": [["Pr", "6c", 0, 0, 0.3712], ["Rh", "9d", 0.5, 0, 0.5], ["Ge", "3a", 0, 0, 0]], "relaxed_in": "r²SCAN", "starting_structure": "a calculated one from the Materials Project"}, "ground_state": {"method": "r²SCAN", "program": "our DFT code", "energy_above_hull_meV_per_atom": 9, "magnetic_order_without_4f_moments": "none"}, "notes_on_the_results": {"notes": ["The free electrons' plasma energy is 4.50 eV (3.9 across c and 5.5 along c). The plasmon is given for light polarised along c, where the crystal conducts best. That polarisation's ε₁ first rises through zero at 2.21 eV, but with an ε₂ of 16 that is too damped to count as a plasmon. The lowest zero that is sharp, or has little loss, is the plasmon at 12.67 eV.", "Up to 8 eV, the mean ε₂ of the transitions between bands has a local peak of 47 at 0.8 eV. For light polarised along c, the ε₂ of the transitions between bands is already over 1 at 0.3 eV, the lowest energy that is looked at, so no onset is given. A clear window, in which it stays under 1 just above the plasmon, is looked for only where the plasmon lies under 5 eV.", "At 633 nm, depending on the polarisation, it reflects 60% across c and 56% along c, a contrast of 4 points.", "The absorption of a small sphere of it in water has no strong, clear peak between 0.5 and 5 eV, but rises to 58 μm² per μm³ by 5 eV. The sphere's plasmon needs ε₁ near −3.5 and a small ε₂.", "From 0.63 eV to 1.87 eV, ε₁ is negative for one polarisation and positive for another, and that is the widest of several such stretches. But to count as hyperbolic it has to be larger in size than ε₂ in both, and no such range is 0.05 eV wide. Within that stretch it comes nearest at 1.08 eV, where ε is 14 + 32i across c and −18 + 43i along c."]}, "run_times": {"this_property": ["Our DFT code, r²SCAN single point with independent-particle optics (6 atoms, 676 k-points, 59 empty bands): 29 min on 4 vCPUs (AMD EPYC)."]}}